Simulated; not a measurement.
{"formula": "Mo3CrRh4", "space_group": "I4/mmm", "property": "Bader charges", "method": {"name": "r²SCAN, with Bader's analysis of the density", "program": "our DFT code", "known_error": "In our tests on over 100 crystals, our DFT code's and VASP's mean charges of an element differed by 0.01 e in the median, and by about 0.3 e at most, in perchlorates, where our DFT code's match a calculation with all the electrons."}, "notes": ["A Bader charge is not an oxidation state: in a salt it's usually smaller, and in an alloy it also counts how the atoms share the space.", "Our own script averages the atoms' charges, and gives any maximum of the density on a bond between two like atoms of a non-metal or metalloid to those atoms.", "Electrons between the atoms, as in an electride, count as an atom's unless the density has a maximum there.", "The remaining notes are on the crystal's structure and ground state.", "r²SCAN puts the magnetic metals Cr, Fe and Co too low in energy beside many of their compounds, so one that has been made can seem unstable, most of all where that element is among its competing phases.", "r²SCAN can give a metal moments that are too large, or that the real one lacks, and can choose the wrong order."], "values": {"mean_charges_e": {"Mo": 0.67, "Cr": 0.79, "Rh": -0.7}, "mean_basin_volumes_Å3": {"Mo": 13.5, "Cr": 10.2, "Rh": 15.7}}, "structure": {"cell": {"a": 3.843, "c": 15.366}, "sites": [["Mo", "2a", 0, 0, 0], ["Mo", "4e", 0, 0, 0.2513], ["Cr", "2b", 0, 0, 0.5], ["Rh", "8g", 0, 0.5, 0.1227]], "relaxed_in": "r²SCAN", "starting_structure": "a calculated one from the Alexandria database"}, "ground_state": {"method": "r²SCAN", "program": "our DFT code", "energy_above_hull_meV_per_atom": 52, "magnetic_order": "antiferromagnetic"}, "run_times": {"this_property": ["Our DFT code, r²SCAN single point with Bader charges (16 atoms, 400 k-points, spin-polarised): 38 s on 16 vCPUs (AMD EPYC)."]}}